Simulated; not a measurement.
{"series": "Splitting the dimer of MH2(OtBu), in the gas", "what_changes": "the central atom, M", "about": "These values are gathered from the members' own records, and the series may have further members that aren't given here. A pair of members is compared in the methods that have both. The methods disagree on it if two put it in opposite orders, each by more than any stated margin, and it's otherwise too close to tell if one is within that margin. Signs are counted likewise. A percentage is null where the mean size is within the margin. Agreement between methods doesn't show that they're right.", "quantities": [{"quantity": "the reaction's enthalpy at 298 K, in kJ/mol", "methods_and_checks": ["Single points, in Gaussian bases, on PBE0-D3(BJ) structures, with shared vibrational and spin–orbit terms. CCSD(T) is in a triple-zeta basis, with MP2's correction to quadruple zeta. A member may never have been made. The check that follows covers only the members that are marked as within it. On 20 measured enthalpies of splitting dimers (halides of Li, Na, K, Al, Ga, In, Sn and Fe, and Al2Me6), ωB97M-V is off by a mean of 5 kJ/mol (3.1%), and passes the marks that were set beforehand."], "members": [{"member": "BH2(OtBu)", "note": "The dimer is bridged by 2 OtBu.", "ωB97M-V": 50.4, "PBE0-D3(BJ)": 56.1, "r²SCAN-D4": 49.6, "ωB97M(2)": 47.2, "CCSD(T)": 49.3}, {"member": "AlH2(OtBu)", "note": "The dimer is bridged by 2 OtBu.", "ωB97M-V": 261.5, "PBE0-D3(BJ)": 262.0, "r²SCAN-D4": 264.4, "ωB97M(2)": 255.9, "CCSD(T)": 261.6}, {"member": "GaH2(OtBu)", "note": "The dimer is bridged by 2 OtBu.", "ωB97M-V": 199.6, "PBE0-D3(BJ)": 194.0, "r²SCAN-D4": 198.9, "ωB97M(2)": 198.7, "CCSD(T)": 203.5}], "agreement": {"margin": 4.0, "all methods": {"on_each_member's_sign": {"agree": 3, "disagree": 0}, "on_each_pair's_order": {"agree": 3, "disagree": 0}}, "PBE0-D3(BJ) against ωB97M-V": {"on_each_member's_sign": {"agree": 3, "disagree": 0}, "on_each_pair's_order": {"agree": 3, "disagree": 0}, "mean_difference": 0.2, "mean_absolute_difference_as_percent_of_the_mean_size": 2.3, "mean_absolute_difference_in_changes_between_members_as_percent_of_their_mean_size": 5.4}, "r²SCAN-D4 against ωB97M-V": {"on_each_member's_sign": {"agree": 3, "disagree": 0}, "on_each_pair's_order": {"agree": 3, "disagree": 0}, "mean_difference": 0.467, "mean_absolute_difference_as_percent_of_the_mean_size": 0.9, "mean_absolute_difference_in_changes_between_members_as_percent_of_their_mean_size": 1.8}, "ωB97M(2) against ωB97M-V": {"on_each_member's_sign": {"agree": 3, "disagree": 0}, "on_each_pair's_order": {"agree": 3, "disagree": 0}, "mean_difference": -3.23, "mean_absolute_difference_as_percent_of_the_mean_size": 1.9, "mean_absolute_difference_in_changes_between_members_as_percent_of_their_mean_size": 2.2}, "CCSD(T) against ωB97M-V": {"on_each_member's_sign": {"agree": 3, "disagree": 0}, "on_each_pair's_order": {"agree": 3, "disagree": 0}, "mean_difference": 0.967, "mean_absolute_difference_as_percent_of_the_mean_size": 1.0, "mean_absolute_difference_in_changes_between_members_as_percent_of_their_mean_size": 2.4}}}]}